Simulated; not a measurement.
{"material": "amorphous SiO₂/largely crystalline HfO₂ with an oxide layer of 50% Ce and 50% Dy", "family": "dipole layers between amorphous silica and largely crystalline hafnia", "design": {"dopant": "Ce", "codopant": "Dy", "share": 50}, "added_cations_1e14_per_cm2": {"Ce": 3.63, "Dy": 3.63}, "method": "Learned potentials made this structure. NEP89 quenched the two films, and PET-MAD relaxed them, and then, with every mass set to 25 u, melted the middle of the stack at 5000 K, held it at 3200 K for 4.5 ps, cooled it to 1400 K in 9 ps and then to 100 K, and relaxed it. r²SCAN in our DFT code at 500 eV (PAW, Γ point, dipole correction) then relaxed it for up to 12 steps, towards 0.12 eV/Å. Atoms tagged 0 stayed where the potentials put them, and those tagged 2 moved as one body. The undoped stacks' and crystalline oxides' values were calculated beforehand in our DFT code, with the same PAW files. A threshold shift is the vacuum step of a blank, which is the same stack with a layer of HfO₂, less this stack's. The learned potential is poor for open 4f shells, so it melted Y in place of Dy, and only the DFT relaxation tells the two apart. There Dy is trivalent, with its 4f electrons held in the core, so their levels are left out of the gap.", "check_against_measurements": "This method missed its check: for six elements, differences between mean shifts were 0.32 V off, where 0.25 was allowed and predicting no change gives 0.44. That supports a large change's direction, and not its size. The other quantities are unchecked. No measured shift was compared for Ce. Measured with Dy alone, in other stacks: about −0.25 V from a 1 nm cap, of which an unknown share reached the interface (Van Elshocht et al., Journal of Vacuum Science and Technology B 27, 209, 2009).", "limits": "There is no silicon channel, gate metal or fixed charge, and the layer was put at the interface by hand. The potentials have no explicit long-range electrostatics. PET-MAD's energies favour large dipoles more than r²SCAN's do, so it probably exaggerates differences between layers. The slab's free faces can set its gap. The melt's height is fixed by an assumed volume for each oxide, which the added thickness mostly repeats.", "note": "This is one small glass. Its step scatters from glass to glass by 0.6 to 1.2 V, depending on the layer, so only the mean of many is a prediction. A state's shares are as our DFT code divides it among the atoms, and another division would give other shares.", "caution": "Some of these results are doubtful; see the notes after them.", "zero_of_the_shifts": "The blank only adds HfO₂ to HfO₂, which should shift nothing, yet its vacuum step lies 0.26 ± 0.05 V from that of the stack with no layer, for an unknown cause. So the zero of these shifts is unsure by about that much, and those from the blank were mostly more negative than the measured ones.", "threshold_shift_of_all_cells_V": {"mean": -0.493, "standard_error": 0.064, "cells": 121, "mean_from_the_stack_with_no_layer": -0.224}, "r2SCAN": {"vacuum_step_hafnia_less_silica_eV": 0.122, "slab_gap_eV": 0.332, "highest_filled_state_shares": {"O": 0.96, "Si": 0.0, "Hf": 0.04, "Dy": 0.0, "Ce": 0.0}, "lowest_empty_state_shares": {"O": 0.04, "Si": 0.0, "Hf": 0.0, "Dy": 0.0, "Ce": 0.96}, "threshold_shift_V": -1.038, "largest_force_left_eV_per_angstrom": 0.118, "dopants": {"Ce": {"effective_coordination_number": 5.21, "oxygen_bond_angstrom": 2.249, "share_of_its_oxygens_on_Si": 0.32, "share_of_its_oxygens_on_Hf": 0.68}, "Dy": {"effective_coordination_number": 4.74, "oxygen_bond_angstrom": 2.228, "share_of_its_oxygens_on_Si": 0.38, "share_of_its_oxygens_on_Hf": 0.62}}, "Si_O_Si_bridges": 40, "oxygens_on_one_Si": 16, "O_O_bonds": 0}, "structure_from_the_learned_potentials": {"cell_angstrom": [10.5, 10.5, 30.0], "elements": "O O O O O O O O O O Si O O Si O Si O Si Si Si O O Si O Si Si O O O O O O O O O Si Si Si Si O O O O Si Si Si Si O O O O O O Si O Si Si Si O Si Si O O O Si O O O O O O O O O Hf O O Hf O O O O Hf Hf O Hf Hf O O O O O O O Hf Hf Hf O O O Hf O O O O Hf O O O O O Hf Hf O O O O Hf O O O Hf Hf O O Hf Hf O O O Hf O Hf O O Hf Hf O Hf O Hf O O O O O Dy O Ce O O Dy O Dy O O O O O O Ce O Dy Ce O Ce", "tags": "1111110101100110011011001100011111101000000011001010110101000101010000002122121222221111211211111221122111122212122222112121221122222111112122111111111111111111111111", "positions_angstrom": [[1.592, 6.048, 12.234], [2.015, 7.526, 19.788], [7.24, 8.898, 12.545], [1.19, 0.385, 10.404], [3.784, 9.941, 15.683], [9.607, 5.946, 13.562], [4.453, 9.65, 7.118], [0.932, 4.093, 13.751], [8.537, 1.467, 6.669], [9.124, 9.783, 10.889], [3.231, 5.941, 12.375], [7.376, 3.233, 5.356], [0.946, 4.693, 7.358], [7.156, 3.562, 13.693], [5.85, 0.154, 10.969], [6.876, 3.673, 9.28], [5.668, 2.308, 6.881], [2.767, 10.41, 16.849], [1.24, 2.027, 10.671], [7.638, 4.477, 6.397], [7.576, 4.737, 10.282], [6.953, 2.128, 9.781], [7.037, 1.801, 6.142], [3.736, 7.984, 9.177], [8.659, 5.975, 14.868], [10.286, 10.236, 9.873], [4.227, 7.091, 6.77], [0.634, 2.072, 6.95], [2.06, 8.692, 7.251], [8.458, 0.616, 13.28], [3.611, 4.601, 13.224], [3.988, 6.006, 10.919], [10.255, 2.146, 11.454], [8.637, 7.128, 10.996], [10.027, 4.881, 11.31], [10.15, 5.696, 7.382], [8.738, 8.519, 11.84], [1.544, 3.213, 7.687], [5.978, 0.838, 9.528], [6.539, 0.26, 5.764], [0.088, 8.867, 9.084], [5.784, 6.479, 8.747], [7.687, 3.846, 7.895], [4.573, 2.698, 8.007], [5.767, 9.297, 11.891], [4.798, 7.043, 9.947], [0.469, 8.68, 7.502], [9.09, 5.178, 6.257], [5.61, 8.015, 10.925], [5.279, 3.87, 8.922], [6.406, 2.997, 17.043], [10.352, 9.984, 6.726], [9.62, 5.475, 16.091], [9.506, 1.777, 12.895], [9.738, 0.863, 8.856], [0.276, 5.186, 12.724], [5.798, 6.813, 7.14], [8.936, 5.64, 10.378], [4.536, 1.378, 8.963], [9.944, 0.983, 7.256], [3.575, 8.362, 7.588], [3.586, 7.106, 13.441], [6.461, 5.6, 6.31], [8.686, 3.142, 13.324], [6.073, 9.755, 6.981], [7.121, 6.426, 17.94], [9.519, 5.755, 8.875], [6.605, 8.215, 6.829], [3.15, 3.108, 7.346], [6.627, 10.364, 8.397], [1.504, 2.949, 9.275], [10.481, 7.232, 6.985], [4.742, 1.455, 22.826], [10.044, 0.061, 21.024], [1.239, 8.177, 24.216], [1.237, 9.43, 22.633], [6.5, 5.523, 20.875], [6.488, 5.592, 23.116], [3.428, 1.915, 14.404], [1.242, 6.705, 22.828], [6.488, 4.217, 24.586], [8.235, 9.432, 22.633], [9.989, 5.594, 23.116], [4.741, 2.925, 24.218], [1.484, 0.679, 16.154], [1.139, 5.756, 20.219], [10.033, 4.295, 17.667], [1.088, 3.411, 16.502], [8.238, 6.708, 22.826], [6.807, 9.945, 15.754], [1.162, 1.255, 18.706], [1.242, 4.179, 22.636], [7.914, 8.175, 19.674], [6.459, 0.229, 20.927], [4.89, 1.053, 19.834], [1.546, 2.443, 14.779], [2.465, 2.847, 18.092], [2.991, 1.777, 24.643], [2.988, 4.218, 24.594], [1.505, 7.651, 15.226], [8.102, 6.09, 19.746], [9.984, 1.779, 24.643], [2.991, 7.029, 24.644], [8.486, 0.537, 18.839], [9.227, 2.404, 17.278], [4.781, 4.421, 20.502], [1.888, 6.253, 17.394], [6.488, 9.469, 24.591], [8.239, 1.46, 22.817], [4.739, 6.707, 22.824], [8.398, 4.163, 18.947], [9.986, 0.342, 23.117], [3.556, 7.3, 18.335], [6.488, 7.026, 24.643], [9.989, 7.028, 24.642], [4.745, 9.432, 22.631], [4.736, 4.18, 22.635], [2.988, 0.343, 23.116], [9.641, 9.753, 16.076], [9.841, 5.837, 21.014], [1.238, 1.455, 22.833], [8.237, 9.891, 20.531], [4.74, 8.176, 24.216], [10.051, 6.238, 18.59], [2.989, 9.47, 24.585], [8.239, 2.926, 24.212], [7.462, 2.335, 18.539], [4.934, 8.614, 18.637], [8.239, 4.184, 22.63], [6.494, 1.776, 24.64], [8.238, 8.177, 24.217], [9.987, 4.22, 24.587], [6.491, 0.34, 23.115], [4.539, 5.559, 18.844], [3.594, 1.083, 17.664], [8.381, 9.508, 14.529], [10.148, 0.598, 17.556], [0.273, 1.362, 13.838], [1.239, 2.928, 24.22], [2.334, 9.111, 17.713], [2.99, 5.59, 23.12], [9.984, 9.47, 24.588], [6.037, 0.7, 18.242], [3.664, 2.824, 19.695], [6.215, 3.834, 12.397], [10.376, 9.277, 18.582], [6.765, 8.639, 17.653], [9.651, 8.588, 13.145], [2.667, 5.681, 15.478], [2.513, 2.342, 11.62], [6.09, 2.77, 20.02], [2.841, 9.024, 13.96], [4.62, 9.676, 12.923], [5.426, 1.171, 16.022], [3.21, 0.225, 20.774], [2.983, 5.31, 21.004], [1.096, 4.101, 19.036], [4.31, 6.726, 16.414], [8.17, 7.469, 15.263], [7.36, 4.916, 14.696], [1.429, 9.778, 20.154], [3.617, 3.941, 16.677], [5.717, 5.048, 16.974], [4.443, 2.625, 12.636], [6.208, 2.424, 14.381], [0.234, 7.743, 16.99]]}, "structure_after_r2SCAN": {"cell_angstrom": [10.5, 10.5, 30.0], "elements": "O O O O O O O O O O Si O O Si O Si O Si Si Si O O Si O Si Si O O O O O O O O O Si Si Si Si O O O O Si Si Si Si O O O O O O Si O Si Si Si O Si Si O O O Si O O O O O O O O O Hf O O Hf O O O O Hf Hf O Hf Hf O O O O O O O Hf Hf Hf O O O Hf O O O O Hf O O O O O Hf Hf O O O O Hf O O O Hf Hf O O Hf Hf O O O Hf O Hf O O Hf Hf O Hf O Hf O O O O O Dy O Ce O O Dy O Dy O O O O O O Ce O Dy Ce O Ce", "tags": "1111110101100110011011001100011111101000000011001010110101000101010000002122121222221111211211111221122111122212122222112121221122222111112122111111111111111111111111", "positions_angstrom": [[1.655, 6.12, 12.166], [2.414, 7.76, 19.628], [7.31, 8.892, 12.545], [1.19, 0.393, 10.406], [4.012, 10.032, 15.492], [9.712, 6.07, 13.488], [4.453, 9.65, 7.118], [0.961, 4.116, 13.62], [8.537, 1.467, 6.669], [9.094, 9.798, 10.838], [3.28, 5.976, 12.33], [7.376, 3.233, 5.356], [0.946, 4.693, 7.358], [7.211, 3.742, 13.65], [5.917, 0.147, 10.955], [6.876, 3.673, 9.28], [5.668, 2.308, 6.881], [2.991, 10.555, 16.622], [1.257, 2.038, 10.67], [7.638, 4.477, 6.397], [7.594, 4.734, 10.273], [6.94, 2.137, 9.797], [7.037, 1.801, 6.142], [3.736, 7.984, 9.177], [8.83, 6.111, 14.834], [10.29, 10.241, 9.868], [4.227, 7.091, 6.77], [0.634, 2.072, 6.95], [2.06, 8.692, 7.251], [8.436, 0.706, 13.194], [3.623, 4.629, 13.188], [4.033, 5.992, 10.879], [10.281, 2.183, 11.439], [8.656, 7.136, 10.99], [10.072, 4.913, 11.27], [10.15, 5.696, 7.382], [8.785, 8.535, 11.812], [1.544, 3.213, 7.687], [5.978, 0.838, 9.528], [6.539, 0.26, 5.764], [0.088, 8.867, 9.084], [5.784, 6.479, 8.747], [7.687, 3.846, 7.895], [4.573, 2.698, 8.007], [5.855, 9.288, 11.868], [4.822, 7.06, 9.937], [0.469, 8.68, 7.502], [9.09, 5.178, 6.257], [5.666, 8.02, 10.893], [5.279, 3.87, 8.922], [6.814, 3.176, 16.922], [10.352, 9.984, 6.726], [9.829, 5.574, 16.0], [9.494, 1.87, 12.864], [9.738, 0.863, 8.856], [0.344, 5.26, 12.656], [5.798, 6.813, 7.14], [8.945, 5.649, 10.372], [4.536, 1.378, 8.963], [9.944, 0.983, 7.256], [3.575, 8.362, 7.588], [3.7, 7.135, 13.364], [6.461, 5.6, 6.31], [8.701, 3.259, 13.244], [6.073, 9.755, 6.981], [7.56, 6.538, 17.832], [9.519, 5.755, 8.875], [6.605, 8.215, 6.829], [3.15, 3.108, 7.346], [6.627, 10.364, 8.397], [1.504, 2.949, 9.275], [10.481, 7.232, 6.985], [5.209, 1.721, 22.661], [10.48, 0.33, 20.836], [1.707, 8.442, 24.05], [1.704, 9.696, 22.467], [6.913, 5.788, 20.738], [6.956, 5.857, 22.95], [3.518, 2.008, 14.27], [1.709, 6.97, 22.663], [6.955, 4.483, 24.42], [8.703, 9.698, 22.468], [10.456, 5.859, 22.95], [5.208, 3.19, 24.052], [1.616, 0.646, 15.93], [1.599, 5.935, 20.034], [10.388, 4.41, 17.55], [1.476, 3.56, 16.344], [8.706, 6.973, 22.66], [7.061, 10.124, 15.73], [1.514, 1.395, 18.519], [1.71, 4.445, 22.47], [8.339, 8.306, 19.569], [7.006, 0.474, 20.809], [5.361, 1.364, 20.013], [1.633, 2.51, 14.63], [2.862, 3.023, 17.999], [3.458, 2.043, 24.478], [3.456, 4.484, 24.429], [1.746, 7.689, 15.2], [8.538, 6.243, 19.66], [10.452, 2.044, 24.478], [3.458, 7.294, 24.478], [8.7, 0.61, 18.597], [9.598, 2.534, 17.179], [5.219, 4.693, 20.357], [2.254, 6.353, 17.381], [6.956, 9.734, 24.426], [8.707, 1.726, 22.652], [5.207, 6.973, 22.659], [8.809, 4.304, 18.858], [10.454, 0.608, 22.951], [3.974, 7.505, 18.16], [6.955, 7.292, 24.477], [10.456, 7.294, 24.476], [5.213, 9.697, 22.465], [5.204, 4.445, 22.469], [3.456, 0.608, 22.95], [9.81, 9.757, 16.076], [10.32, 6.08, 20.846], [1.706, 1.721, 22.667], [8.715, 10.045, 20.37], [5.208, 8.442, 24.05], [10.427, 6.379, 18.432], [3.457, 9.735, 24.419], [8.706, 3.192, 24.046], [7.799, 2.515, 18.446], [5.389, 8.771, 18.37], [8.707, 4.45, 22.464], [6.961, 2.041, 24.475], [8.706, 8.442, 24.051], [10.455, 4.486, 24.422], [6.959, 0.605, 22.95], [4.97, 5.799, 18.686], [3.772, 1.33, 17.257], [8.568, 9.622, 14.488], [10.451, 0.713, 17.437], [0.187, 1.465, 13.897], [1.706, 3.194, 24.054], [2.659, 9.289, 17.585], [3.457, 5.856, 22.955], [10.452, 9.735, 24.423], [6.176, 1.067, 18.273], [4.102, 3.056, 19.546], [6.237, 4.043, 12.383], [10.703, 9.456, 18.558], [7.288, 8.711, 17.534], [9.768, 8.68, 13.064], [2.989, 5.737, 15.438], [2.528, 2.349, 11.618], [6.555, 3.071, 20.009], [2.964, 9.077, 13.893], [4.708, 9.689, 12.871], [5.694, 1.304, 16.034], [3.598, 0.514, 20.676], [3.427, 5.567, 20.834], [1.446, 4.231, 18.917], [4.621, 6.86, 16.243], [8.291, 7.591, 15.216], [7.494, 5.077, 14.658], [1.853, 9.99, 20.034], [4.014, 4.145, 16.606], [6.112, 5.235, 16.833], [4.543, 2.703, 12.578], [6.252, 2.617, 14.332], [0.597, 7.888, 17.001]]}, "notes_on_the_results": {"known_limit": "Where our DFT code holds a lanthanide's 4f shell in the core, it uses pslibrary's PAW files with an added f projector. That projector was set by agreement with VASP, so a repeat in VASP isn't wholly independent. "}, "run_times": ["melt and quench of 2 cells with the learned potential PET-MAD, 64 runs (166 atoms): 2,069 to 6,482 s each on 4 vCPUs (AMD EPYC, Intel Xeon).", "r²SCAN relaxation in our DFT code, 128 runs (166 atoms): 449 to 12,205 s each on 16 vCPUs (AMD EPYC, Intel Xeon).", "HSE06 single point in our DFT code, 3 runs (166 atoms): 586 to 864 s each on 16 vCPUs (AMD EPYC, Intel Xeon)."]}